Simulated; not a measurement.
{"material": "amorphous Ge₂₂Sb₁₃S₄₄Se₂₁", "nominal_atomic_percent": {"Ge": 22.0, "S": 44.0, "Sb": 13.0, "Se": 21.0}, "how_its_cells_were_made": "A learned potential (a NEP) cooled 6 melts of about 99 atoms (starting temperature 1200 K) at 0.7 K/ps, under 0.3 GPa, and another, PET-MAD, annealed them. VASP, in r²SCAN+rVV10 without spin, then relaxed each glass's atoms and volume at 0 K. The melts were cooled under a load, which was chosen to bring six trial glasses near their measured densities. So fast a quench leaves more disorder than a real glass has, and the composition may really crystallise or unmix.", "cell": "Number 1 of 6. One cell's values scatter about the glass's.", "atoms_in_the_cell": {"Ge": 21, "S": 42, "Sb": 12, "Se": 20}, "structure": {"method": "A learned potential's quench, last relaxed in r²SCAN+rVV10 by our DFT code.", "cubic_cell_side_angstrom": 13.964, "positions_angstrom": {"Ge": [[1.3, 7.12, 4.76], [8.78, 10.85, 7.74], [12.11, 11.34, 8.9], [6.1, 6.3, 3.77], [7.88, 13.66, 1.6], [12.81, 4.12, 10.45], [5.67, 3.52, 10.7], [11.82, 4.45, 0.11], [12.21, 1.59, 5.57], [6.3, 12.0, 6.45], [3.15, 11.38, 11.75], [2.68, 1.03, 2.68], [7.52, 0.97, 12.3], [4.53, 8.97, 6.01], [7.34, 4.14, 5.27], [9.11, 11.73, 12.69], [9.92, 8.96, 10.24], [10.19, 3.43, 7.5], [5.86, 0.87, 4.43], [4.55, 8.05, 12.05], [12.49, 7.5, 2.32]], "S": [[4.24, 1.78, 1.27], [10.37, 8.0, 2.32], [1.95, 12.92, 2.72], [4.31, 11.22, 5.88], [9.35, 8.77, 8.09], [11.99, 9.74, 10.46], [7.63, 8.07, 0.0], [8.36, 10.29, 11.16], [1.36, 4.96, 5.51], [12.25, 11.01, 3.23], [10.18, 12.39, 8.52], [3.5, 12.02, 13.84], [6.22, 5.41, 9.66], [13.66, 2.34, 7.17], [0.96, 2.42, 2.83], [9.78, 6.92, 10.95], [5.25, 4.98, 5.42], [3.99, 2.46, 9.7], [5.51, 0.05, 12.26], [8.04, 4.0, 7.4], [9.29, 13.72, 11.68], [11.89, 2.24, 0.18], [11.22, 5.09, 6.31], [9.85, 13.45, 2.54], [3.7, 1.4, 4.67], [6.11, 13.19, 2.96], [7.38, 2.42, 3.86], [5.32, 3.89, 12.83], [6.82, 11.52, 8.56], [2.24, 4.68, 0.2], [8.28, 5.81, 4.14], [6.39, 0.25, 6.51], [3.46, 8.33, 13.96], [3.12, 6.86, 10.77], [10.28, 1.38, 6.66], [12.92, 5.37, 12.29], [11.69, 2.63, 3.71], [13.86, 5.66, 9.1], [2.85, 13.05, 10.27], [0.74, 0.27, 13.3], [5.55, 5.56, 1.77], [7.59, 2.35, 10.53]], "Sb": [[10.03, 10.87, 2.16], [11.56, 11.99, 5.36], [12.94, 1.1, 2.19], [3.31, 4.66, 2.4], [5.03, 0.16, 9.87], [10.01, 7.51, 13.43], [13.48, 4.66, 6.96], [12.85, 0.4, 11.62], [3.2, 2.66, 13.14], [4.14, 6.23, 8.6], [1.18, 8.06, 13.05], [1.15, 12.08, 0.49]], "Se": [[2.23, 8.49, 6.47], [8.19, 10.96, 5.43], [9.56, 5.0, 13.96], [7.32, 11.74, 0.28], [13.64, 13.02, 9.48], [13.0, 7.76, 4.67], [7.78, 1.82, 0.53], [5.58, 8.61, 3.92], [5.71, 8.16, 7.88], [11.13, 11.07, 13.73], [6.71, 7.03, 12.18], [4.97, 10.12, 10.99], [10.58, 3.53, 9.87], [1.0, 10.36, 11.7], [13.78, 9.11, 1.08], [12.89, 10.36, 6.9], [13.53, 13.68, 5.21], [13.11, 5.26, 1.9], [2.41, 7.14, 2.75], [0.37, 2.35, 10.68]]}}, "density": {"method": "The volume that VASP's r²SCAN+rVV10 gave after the learned potential's quench.", "known_error": "It was about 4% under the measured density in 32 chalcogenide glasses and films.", "g_per_cm3": 3.61}, "thermal_conductivity": {"method": "Calculated by the harmonic theory of Allen and Feldman, in r²SCAN+rVV10 without spin, by our plane-wave PAW DFT code. That relaxed the cell's atoms again at its volume, to 0.003 eV/Å, and found its force constants by perturbation theory, at 300 eV and Γ. They were interpolated to 4×4×4 wavevectors, with the long-ranged forces of the Born charges. A mode's diffusivity sums its couplings to the others by the heat flux, and we gave that sum's delta function a Gaussian's standard deviation of 0.53 meV, which is four spacings of the lower half of the modes. The modes have Bose–Einstein statistics, and the structure is frozen at every temperature. Anharmonicity, the long free paths of sound waves, any electrons' heat and a film's interfaces are left out.", "known_error": "It usually reads low, and it failed its check on changes. For about 35 chalcogenide glasses and films at room temperature, it gave a median of about 0.75 of the measured value, and 0.6 to 1.15 for eight in ten. Most bulk selenides read about 0.7, as did Ge₂Sb₂Te₅, the best-measured film, while one laboratory's films and two Te-rich glasses mostly read high. It followed the changes among bulk Ge–Ga–Se glasses, but among like tellurides it did worse than assuming none. Other temperatures are unchecked, and many such glasses soften or crystallise below 600 K.", "at_300_k_w_per_m_k": 0.181, "along_x_y_and_z_at_300_k_w_per_m_k": [0.162, 0.182, 0.2], "by_temperature_w_per_m_k": {"100 K": 0.152, "150 K": 0.167, "200 K": 0.174, "250 K": 0.179, "300 K": 0.181, "400 K": 0.184, "500 K": 0.185, "600 K": 0.186}}, "dielectric_response": {"method": "Perturbation theory in r²SCAN+rVV10 by our DFT code, on one shifted k-point, with the ions' part from the harmonic modes at Γ. One soft mode can dominate that part in a cell.", "known_error": "These weren't checked against measurements, and defect levels in a quenched cell's gap can inflate them. In 99 chalcogenide cells the electronic constant was a median 6% above that of a method in VASP, and the static one 9%.", "electronic_dielectric_constant": 5.96, "static_dielectric_constant": 9.64, "mean_born_charges_e": {"Ge": 2.7, "S": -1.58, "Sb": 2.78, "Se": -1.19}}, "run_times": ["r²SCAN+rVV10 relaxation, perturbation theory with a field and Allen–Feldman sums in our DFT code (95 atoms): 599 s on 16 vCPUs (AMD EPYC)."]}